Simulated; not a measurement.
{"material": "amorphous B₆₃Si₃₇ oxide", "family": "silicate glasses and oxynitrides", "design": {"base": "B", "second": "Si", "second_percent": 37, "third": null, "third_percent": 0, "fourth": null, "fourth_percent": 0, "nitrogen": 0}, "nominal_atomic_percent": {"B": 23.46, "O": 62.76, "Si": 13.78}, "method": "One cell of this glass, which learned potentials quenched from the melt and DFT then relaxed. One cell's values scatter about the glass's. Springs kept the hot anions from pairing. So fast a quench leaves more disorder than a real glass has, and the composition may really crystallise or unmix. VASP then calculated the cells in r²SCAN+rVV10 at one k-point, without spin. A cell counts as relaxed if no force is over 0.15 eV/Å. A learned potential proposes how the ions follow a strain or a field, and directions in which it slides are pinned. That can leave one cell's modulus a fifth too high. The moduli are Voigt's averages, an upper bound. Neighbours are counted within 1.32 times the cation's usual distance to its three nearest anions, and their means are over the cations. The mean bond length averages each kind of bond's median. The formation energy is from the elements' crystals and molecules, whose runs had their own cutoff and k-meshes, with no correction. The electrons' responses are plain r²SCAN's. The spectrum is of independent electrons on a finer mesh, with the empty bands raised by HSE06's shift. Tauc's line is fitted where α is 30,000 to 200,000 per cm, and no gap is given where it ends well below the cells' lowest transitions. The index is at 633 nm, from ε∞ in a finite field, with that spectrum's dispersion.", "check_against_measurements": {"summary": "Against measurements on dense films and bulk glasses of oxides and oxynitrides, this method's mean error, and its root-mean-square error in a change, were: density 1% low and 5% (45 cases); Young's modulus 18% low and 21% (29 cases); index 1% high and 3% (34 cases); dielectric constant κ 3% low and 37% (76 cases); Tauc gap 13% low and 23% (31 cases, and 1 with no value). Over amorphous materials of all sorts, they were 1% high and 2% for 50 bond lengths, and 1% high and 13% for 53 coordination numbers. No formation energy or thermal conductivity was compared.", "properties": {"density": {"bar": "met", "least_change_taken_as_resolved": "12%"}, "Young's modulus": {"bar": "missed, with an error in a change of 21% (23% among films), against a bar of 11% and 64% for predicting no change", "least_change_taken_as_resolved": "26%"}, "refractive index": {"bar": "missed, with an error in a change of 4.1% among films, against a bar of 3.5% and 19% for predicting no change", "least_change_taken_as_resolved": "7%"}, "dielectric constant κ": {"bar": "missed, with an error in a change of 37% (45% among films), against a bar of 15% and 90% for predicting no change", "least_change_taken_as_resolved": "57%"}, "Tauc gap": {"bar": "missed, with an error in a change of 23%, against a bar of 9% and 39% for predicting no change", "least_change_taken_as_resolved": "26%"}, "mean bond length": {"bar": "missed, with an error in a change of 2.7% among films, against a bar of 2% and 22% for predicting no change", "least_change_taken_as_resolved": "4%"}, "mean coordination number": {"bar": "missed, with an error in a change of 13% (15% among films), against a bar of 10% and 69% for predicting no change", "least_change_taken_as_resolved": "17%"}}}, "atoms_in_the_cell": {"B": 24, "O": 64, "Si": 14}, "density_g_per_cm3": 2.057, "youngs_modulus_gpa": 32.866, "mean_coordination": 3.368, "mean_bond_length_angstrom": 1.478, "formation_energy_ev_per_atom": -2.707, "static_dielectric_constant": 3.626, "refractive_index": 1.477, "tauc_gap_ev": 8.377, "bulk_modulus_gpa": 17.383, "shear_modulus_gpa": 13.869, "electronic_dielectric_constant": 2.159, "hse06_gap_between_levels_at_gamma_ev": 7.61, "failures": [], "structure_from_the_learned_potential": {"cubic_cell_side_angstrom": 11.05, "positions_angstrom": {"B": [[3.709, 10.198, 3.473], [1.422, 1.048, 0.291], [10.591, 3.841, 11.041], [7.812, 10.998, 2.183], [0.362, 8.479, 0.872], [5.913, 5.227, 1.729], [1.106, 4.842, 9.528], [4.25, 4.674, 3.719], [1.879, 4.842, 3.298], [10.61, 6.999, 6.02], [1.327, 3.195, 1.494], [1.87, 3.063, 6.927], [9.003, 1.816, 8.886], [3.332, 9.71, 8.186], [10.847, 0.643, 4.708], [4.362, 8.448, 10.017], [8.17, 6.421, 1.746], [6.982, 5.869, 6.766], [9.229, 0.642, 6.695], [4.595, 6.37, 6.412], [10.992, 2.883, 5.526], [5.91, 0.209, 3.685], [8.538, 4.063, 9.724], [8.528, 7.767, 7.009]], "O": [[9.739, 3.098, 6.034], [1.048, 3.564, 5.953], [1.584, 0.704, 10.039], [8.558, 1.214, 10.032], [7.698, 1.114, 1.464], [1.306, 5.056, 8.199], [3.797, 1.681, 8.76], [4.936, 3.981, 9.047], [7.302, 3.014, 4.872], [9.278, 4.188, 10.876], [9.765, 7.182, 7.08], [1.625, 5.678, 10.486], [4.962, 5.203, 2.696], [5.688, 8.559, 10.193], [4.745, 3.694, 4.526], [10.087, 6.978, 4.756], [4.959, 10.523, 3.019], [7.964, 5.025, 6.368], [7.88, 0.475, 6.406], [7.836, 7.47, 0.945], [1.931, 2.228, 0.749], [0.146, 1.956, 4.536], [3.75, 7.285, 10.361], [3.975, 8.964, 7.25], [6.005, 9.713, 5.712], [0.48, 8.905, 2.161], [6.514, 10.143, 8.214], [8.5, 9.918, 1.697], [10.219, 8.394, 0.246], [8.13, 9.315, 10.167], [0.681, 5.484, 3.385], [1.769, 7.539, 8.632], [1.504, 8.182, 0.206], [7.333, 7.116, 7.208], [2.063, 3.761, 2.467], [8.452, 9.09, 6.745], [5.475, 1.194, 4.524], [7.216, 5.5, 2.075], [8.864, 3.168, 8.739], [4.822, 7.356, 5.482], [2.637, 10.456, 2.69], [0.898, 6.784, 6.217], [7.228, 10.987, 3.412], [9.28, 4.587, 4.065], [5.648, 5.535, 6.719], [3.622, 9.505, 9.509], [9.454, 6.382, 2.247], [9.604, 1.06, 7.932], [6.254, 0.067, 10.612], [2.469, 10.686, 7.817], [0.212, 10.789, 3.797], [3.385, 6.207, 7.004], [0.341, 3.791, 9.917], [2.996, 5.222, 3.98], [1.413, 2.016, 7.697], [3.557, 9.574, 4.683], [6.447, 2.668, 10.783], [5.517, 2.538, 6.812], [5.505, 4.972, 0.445], [0.028, 3.595, 1.232], [7.389, 4.796, 9.613], [10.16, 0.226, 5.795], [3.153, 3.516, 7.033], [0.739, 0.224, 1.148]], "Si": [[8.686, 8.791, 0.542], [10.176, 5.848, 3.59], [8.532, 3.931, 5.332], [4.392, 2.946, 7.916], [7.186, 10.106, 6.75], [2.306, 1.029, 8.633], [1.034, 10.388, 2.484], [2.141, 7.196, 10.181], [4.578, 8.931, 5.757], [6.642, 9.792, 9.772], [5.766, 2.632, 5.198], [6.03, 4.134, 10.227], [7.241, 1.294, 10.981], [1.855, 6.414, 7.455]]}}, "structure_relaxed_by_dft": {"cubic_cell_side_angstrom": 11.062, "positions_angstrom": {"B": [[3.724, 10.208, 3.458], [1.41, 1.034, 0.288], [10.58, 3.858, 11.05], [7.83, 11.018, 2.183], [0.367, 8.486, 0.869], [5.915, 5.232, 1.737], [1.103, 4.847, 9.536], [4.249, 4.659, 3.736], [1.871, 4.849, 3.309], [10.634, 7.009, 6.039], [1.301, 3.201, 1.499], [1.87, 3.077, 6.941], [9.019, 1.813, 8.89], [3.331, 9.72, 8.175], [10.865, 0.646, 4.703], [4.372, 8.449, 10.012], [8.173, 6.446, 1.766], [7.006, 5.874, 6.815], [9.239, 0.642, 6.693], [4.614, 6.371, 6.44], [11.004, 2.888, 5.535], [5.93, 0.223, 3.696], [8.53, 4.075, 9.71], [8.551, 7.78, 7.039]], "O": [[9.749, 3.1, 6.043], [1.044, 3.573, 5.97], [1.586, 0.703, 10.044], [8.579, 1.216, 10.043], [7.704, 1.121, 1.461], [1.32, 5.055, 8.206], [3.797, 1.668, 8.756], [4.918, 3.98, 9.07], [7.307, 3.033, 4.888], [9.268, 4.207, 10.867], [9.795, 7.207, 7.103], [1.615, 5.691, 10.494], [4.963, 5.165, 2.702], [5.698, 8.572, 10.196], [4.741, 3.686, 4.554], [10.097, 6.985, 4.779], [4.968, 10.576, 3.017], [7.985, 5.033, 6.396], [7.884, 0.481, 6.413], [7.848, 7.495, 0.958], [1.888, 2.222, 0.76], [0.151, 1.962, 4.544], [3.755, 7.287, 10.362], [3.97, 8.984, 7.229], [6.017, 9.718, 5.711], [0.488, 8.9, 2.165], [6.529, 10.153, 8.217], [8.525, 9.944, 1.692], [10.233, 8.406, 0.246], [8.143, 9.326, 10.176], [0.675, 5.497, 3.395], [1.774, 7.544, 8.635], [1.507, 8.197, 0.192], [7.362, 7.119, 7.266], [2.047, 3.77, 2.469], [8.459, 9.101, 6.747], [5.504, 1.186, 4.565], [7.211, 5.534, 2.092], [8.855, 3.163, 8.74], [4.844, 7.347, 5.496], [2.642, 10.462, 2.685], [0.909, 6.78, 6.227], [7.246, 11.005, 3.416], [9.291, 4.601, 4.087], [5.669, 5.547, 6.769], [3.628, 9.5, 9.493], [9.458, 6.401, 2.268], [9.616, 1.059, 7.93], [6.27, 0.071, 10.614], [2.458, 10.698, 7.817], [0.223, 10.812, 3.785], [3.397, 6.211, 7.019], [0.324, 3.807, 9.929], [2.993, 5.209, 3.996], [1.411, 2.03, 7.714], [3.585, 9.55, 4.654], [6.477, 2.678, 10.769], [5.53, 2.546, 6.837], [5.524, 4.973, 0.446], [11.061, 3.607, 1.231], [7.378, 4.809, 9.587], [10.155, 0.229, 5.777], [3.157, 3.521, 7.046], [0.738, 0.19, 1.134]], "Si": [[8.702, 8.81, 0.542], [10.184, 5.86, 3.605], [8.543, 3.942, 5.353], [4.393, 2.946, 7.93], [7.195, 10.121, 6.749], [2.298, 1.026, 8.636], [1.042, 10.385, 2.482], [2.143, 7.204, 10.188], [4.594, 8.927, 5.748], [6.656, 9.805, 9.776], [5.775, 2.634, 5.221], [6.032, 4.142, 10.23], [7.258, 1.3, 10.986], [1.87, 6.414, 7.462]]}}, "run_times": ["melt and quench on the learned potential PET-MAD-S 1.6 (with VASP's single points, to correct its pressure), 6 runs (102 atoms): 6,067 to 10,368 s each on 4 vCPUs (AMD EPYC).", "r²SCAN+rVV10 relaxation in VASP, 6 runs (102 atoms): 245 to 566 s each on 16 vCPUs (AMD EPYC, Intel Xeon).", "r²SCAN response to a field in VASP, 4 runs (102 atoms): 798 to 1,749 s each on 16 vCPUs (AMD EPYC, Intel Xeon).", "r²SCAN response to a field in VASP (again, by damped steps, as the Born charges had missed their sum rule), 2 runs (102 atoms): 1,134 to 2,321 s each on 16 vCPUs (AMD EPYC).", "r²SCAN+rVV10 force constants in VASP, 4 runs (102 atoms): 240 to 731 s each on 16 vCPUs (AMD EPYC, Intel Xeon).", "r²SCAN+rVV10 elastic constants in VASP, 6 runs (102 atoms): 627 to 1,290 s each on 16 vCPUs (AMD EPYC, Intel Xeon).", "HSE06 levels in VASP, 4 runs (102 atoms): 131 to 182 s each on 16 vCPUs (Intel Xeon).", "r²SCAN optical spectrum in VASP, 4 runs (102 atoms): 382 to 547 s each on 16 vCPUs (AMD EPYC, Intel Xeon)."]}